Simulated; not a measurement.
{"formula": "BN", "space_group": "F-43m", "property": "the optical frequencies, with the atoms that move in each", "method": {"name": "lattice dynamics at Γ, starting from the crystal as relaxed in PBE", "program": "our DFT code", "run_in": "PBE", "as_run": ["Our DFT code calculated the vibrations at Γ by perturbation theory in PBE, for the relaxed crystal."], "in_general": "The harmonic frequencies at the zone centre of the primitive cell are calculated in the ground state's own method and magnetic order, for a metal or an insulator. They leave out the longitudinal shift, anharmonicity and the rest of the zone, so they can't show that a crystal is stable. Against 15 or more crystals' measurements, r²SCAN's and HSE06's highest frequency was typically 2 or 3% off, more if soft. Our DFT code gives the force constants, or VASP the forces on displaced atoms, from which our own scripts take them. The scripts impose the crystal's symmetry and the acoustic sum rule, and find the modes."}, "notes": ["Our DFT code calculated the vibrations at Γ by perturbation theory in PBE, for the relaxed crystal."], "structure": {"cell": {"a": 3.625}, "sites": [["B", "4a", 0, 0, 0], ["N", "4c", 0.25, 0.25, 0.25]], "relaxed_in": "PBE", "starting_structure": "a measured one from the Crystallography Open Database"}, "values": {"lowest_optical_vibration_at_Γ_in_cm⁻¹": 1027, "highest_vibration_at_Γ_without_the_longitudinal_shift_in_cm⁻¹": 1027}, "notes_on_the_results": {"notes": ["Optical vibrations at Γ in cm⁻¹: 1027 (×3). Its kinetic energy is 56% B and 44% N. In a polar crystal these are the transverse frequencies.", "Each element's frequency in cm⁻¹, if one of its atoms moved in every primitive cell, all in step, with the other atoms held, as a root mean square over sites and directions: B 772 and N 678. That leaves out the forces between an atom and its own copies, the nearest 2.6 Å away, so an atom that moved alone could be far faster. The root mean square of all the frequencies at Γ, with the three acoustic ones as zero, is 726 cm⁻¹."]}, "run_times": {"this_calculation": ["Our DFT code, PBE DFPT Γ-point phonons with their ground state (2 atoms, 9×9×9 k-mesh): 1 s on 4 vCPUs (Intel Xeon)."]}}